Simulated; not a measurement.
{"formula": "VSe4I", "space_group": "C2/c", "property": "magnetic ground state among collinear orders", "method": {"name": "r²SCAN+rVV10", "program": "dft", "known_error": "On metals of V to Ni other than oxides and halides in our tests, it told rightly whether a magnet has a net moment or is an antiferromagnet in 82 of 96, made strong magnets' net moments 14% too large on average, and gave moments to 13 of 22 that have no magnetic order. Its competing phases and elements may have used any of our builds. Put on one zero, their energies agreed within 0.13 meV per atom in nine of ten, but about one magnetic run in fifty ended in another state."}, "notes": ["The moments are spins alone, and a site's is that within a sphere whose radius is about 0.4 of its atom's shortest bond.", "A label such as Se1 counts that element's sites, in the structure's order.", "The values with spin–orbit coupling rest on a further run, with no atom moved and the spins started along c. All the others leave it out.", "The polarisation is averaged over about 0.1 eV.", "Moments that are too large can reverse the polarisation's sign, as they do in iron.", "In our tests, without rVV10, r²SCAN made most magnetic metals' net moments too large, a few by over half. A weak moment can be several times too large, and even a large one may not be real.", "Without a U, r²SCAN+rVV10 can turn an insulating sulfide or selenide with moments into a metal, as r²SCAN did GaV₄S₈ in our tests, though most such metals had no gap in HSE06 either."], "caution": "Some of these results are doubtful; see the notes after them.", "structure": {"cell": {"a": 9.969, "b": 11.06, "c": 6.329, "beta": 108.61}, "sites": [["V", "4e", 0, 0.0003, 0.25], ["Se", "8f", 0.0534, 0.1735, 0.528], ["Se", "8f", 0.1787, 0.1037, 0.0905], ["I", "4e", 0, 0.4871, 0.25]], "relaxed_in": "r²SCAN+rVV10", "starting_structure": "a calculated one from the Alexandria database"}, "values": {"magnetic_order": "ferrimagnetic", "kind_of_order_is_decided_in_this_method": false, "net_moment_μB_per_formula_unit": 0.13, "magnetisation_T": 0.009, "site_moments_μB": {"V": [0.91, -0.61], "Se1": [0.05, -0.05, 0.0], "Se2": [0.04, -0.04, 0.01]}, "spin_polarisation_at_fermi_level_percent": 68, "with_spin_orbit": {"sizes_of_spin_moments_μB": {"V": {"from": 0.61, "to": 0.88}}, "net_spin_moment_μB_per_formula_unit": 0.11}, "without_it_on_the_same_k_points": {"sizes_of_spin_moments_μB": {"V": {"from": 0.61, "to": 0.85}}, "net_spin_moment_μB_per_formula_unit": 0.1}, "list_of_orders": [{"order": "the ground state's order (spins opposed in half of the V–V pairs at 3.18 Å and half at 7.42 Å)", "energy_meV_per_magnetic_atom": -35}, {"order": "spins opposed in half of the V–V pairs at 3.18 Å and 1/4 at 7.42 Å", "energy_meV_per_magnetic_atom": -35}, {"order": "spins opposed in half of the V–V pairs at 3.18 Å and 3/4 at 7.42 Å", "energy_meV_per_magnetic_atom": -34}, {"order": "spins opposed in all of the V–V pairs at 3.18 Å and half at 7.42 Å (0.6 μB on V)", "energy_meV_per_magnetic_atom": -5.5}, {"order": "parallel spins", "energy_meV_per_magnetic_atom": 0}]}, "ground_state": {"method": "r²SCAN+rVV10", "program": "dft", "energy_above_hull_meV_per_atom": 22}, "notes_on_the_results": {"notes": ["Another order lies about as low in the rougher runs, and the net moment is small, so the kind of order isn't decided.", "By their coarse meshes of k-points, the list's energies can be several meV off.", "Spins are opposed in half of the V–V pairs at 3.16 Å.", "This is the lowest state found from 16 collinear starts. The list's distances and energies, per V, are from rougher runs with fewer k-points, on the structure relaxed from parallel spins. With the two compared states relaxed and with the full k-points, this state lies 43 meV per V below parallel spins. The list leaves out further states, from −1.1 up.", "In its magnetic order, a distortion strains the crystal by up to 0.2% and shifts atoms by up to 0.07 Å, which is averaged out in the structure that is given. Before that averaging, half of V has 8 Se at 2.53 to 2.60 Å and half has 8 Se at 2.51 to 2.60 Å.", "It isn't a half-metal: the minority spin has a gap of 0.10 eV, but the Fermi level lies 0.27 eV below it."]}}